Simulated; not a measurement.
{"formula": "CsHoZnTe3", "space_group": "Cmcm", "property": "point defect", "of": {"defect": "Er on Ho's site"}, "method": {"name": "HSE06 supercell at one k-point, with the atoms held where r²SCAN+rVV10 left them after a search in PBEsol, and corrected for its size, with the 4f electrons of Er held in the core, as many as Er³⁺ has", "program": "VASP 6.6.1, with our DFT code for the band gap and the permittivities, and pydefect 0.10.1 for the correction", "known_error": "This sort of defect wasn't checked systematically, but donors' levels deeper than 0.1 eV were 0.3 eV from measured ones on average, and anion vacancies' 0.5 eV; any level at which the 4f shell of Er gains or loses an electron is missing, and so is any charge that needs one."}, "notes": ["Charges from +2 to −2 were calculated, in a supercell of 48 atoms whose images lie 10.6 Å apart. There, at one mean-value k-point, away from Γ, VASP relaxed 15 defect structures with PBEsol, and then, with r²SCAN+rVV10, the best at each charge that the defect held. A relaxation stops, often at its first step in the second functional, once it is predicted to gain under 4 meV more in the first or 8 meV in the second, and that gain is counted. One that runs out of steps may have up to 50 meV left. The size correction (after Kumagai and Oba) uses a static permittivity of 7.1 to 13.7 by axis.", "The 4f electrons of Er are held in the core, so any band edge, level or trapping that they would bring is left out.", "An electron that might trap itself beside it wasn't sought. Only the nearest neighbours are listed, so longer bonds may be left out.", "The remaining notes are on the crystal's structure and ground state.", "Ho is calculated as trivalent, with its 4f electrons held in the core, so their moment and levels are left out. Its PAW file is pslibrary's, regenerated with an added f projector that was set by agreement with VASP.", "The gap in r²SCAN+rVV10 is typically 20 to 30% too narrow, by our tests.", "With spin–orbit coupling a gap in r²SCAN+rVV10 is usually too narrow, so it needn't be nearer the real one than the gap without.", "The ground state's values with spin–orbit coupling are our DFT code's without it, plus the changes that VASP finds in r²SCAN, since our DFT code can't add it with our PAW files that hold 4f electrons in the core."], "caution": "The crystal's structure or ground state is in some doubt; see the notes after the results.", "values": {"host_band_gap_eV": 2.07, "stable_charges": [0], "transition_levels": []}, "structure": {"cell": {"a": 4.364, "b": 16.744, "c": 11.568}, "sites": [["Cs", "4c", 0, 0.2554, 0.25], ["Ho", "4a", 0, 0, 0], ["Zn", "4c", 0, 0.5402, 0.25], ["Te", "4c", 0, 0.9419, 0.25], ["Te", "8f", 0, 0.3775, 0.5562]], "relaxed_in": "r²SCAN+rVV10", "starting_structure": "a measured one from the Crystallography Open Database"}, "ground_state": {"method": "r²SCAN+rVV10", "program": "our DFT code", "energy_above_hull_meV_per_atom": 0, "magnetic_order_without_4f_moments": "none"}, "notes_on_the_results": {"notes": ["VASP then ran HSE06 on one of the defect's structures and on the perfect cell, with the atoms held. Those are the states that were stable in r²SCAN or might become so, and the hybrid hasn't tested any other charge. The valence-band top is the perfect cell's highest level, moved by r²SCAN's step from its k-point to the true top, and the gap of 2.1 eV is HSE06's by our DFT code. These values leave out spin–orbit coupling, which narrows the ground state's gap by 0.23 eV. The 4f electrons of Ho are held in the core, so any band edge, level or trapping that they would bring is left out.", "The defect is neutral at every Fermi level, with no level found in the gap. No positive state was found to be stable in the gap. No negative state was found to be stable in the gap.", "Counting from the valence-band top, the study from r²SCAN+rVV10's energies, in the same gap, has no level in the gap.", "At a charge of 0, it has 6 Te at 3.06 Å and 4 Zn at 3.69 Å, where Ho had 6 Te at 3.06 Å and 4 Zn at 3.68 Å.", "The remaining notes are on the crystal's structure and ground state.", "The ground state's band edges weren't searched for again with spin–orbit coupling, so its gap with that may be too wide."]}, "run_times": {"this_property": ["Our DFT code, r²SCAN single point, 2 runs (12 atoms): 16 s (24 k-points) and 21 s (120 k-points) on 4 vCPUs (AMD EPYC).", "Our DFT code, r²SCAN single point with band energies (12 atoms, 24 k-points, bands at 49 k-points): 11 s on 16 vCPUs (Intel Xeon).", "Our DFT code, r²SCAN single point with band energies (12 atoms, 24 k-points, bands at 8 k-points): 17 s on 4 vCPUs (AMD EPYC).", "Our DFT code, HSE06 single point with band energies (12 atoms, 24 k-points, bands at 1 k-point): 3.4 min on 16 vCPUs (AMD EPYC).", "Our DFT code, r²SCAN single point with band energies (12 atoms, 81 k-points, bands at 4 k-points): 23 s on 4 vCPUs (AMD EPYC).", "Our DFT code, r²SCAN DFPT Γ-point phonons, permittivity and Born charges with their ground state (12 atoms, 48 k-points, 768-point k-mesh for the field's response in a reduced basis): 18 min on 16 vCPUs (AMD EPYC).", "pydefect, finite-size charge corrections, 14 runs: 2 to 3 s each on 4 vCPUs, summing to 32 s.", "Its runs, timed or not, include those on the perfect crystal, and the semilocal search for the defect's structures."]}}